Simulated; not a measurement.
{"material": "Re on In₂AsP(001)", "family": "semiconductors under one contact", "design": {"semiconductor": "In2AsP", "face": "(001)", "contact": "Re"}, "name": "Re on In₂AsP(001)", "semiconductor": "In2AsP", "semiconductor_face": "(001)", "contact": "Re", "contact_structure": "hcp", "contact_space_group": "P6_3/mmc", "spin": "none, so any magnetic order is left out", "terminating_element": null, "segregated_element": null, "method": "Periodic cells of alternating semiconductor and contact, each with two interfaces and its own orientation of the contact, which takes the strain. The learned potential PET-MAD chose each cell's endings and arrangement. Our DFT code then relaxed all but the semiconductor's middle in r²SCAN (PAW, 480 eV). A barrier joins r²SCAN's Fermi level to the bulk's HSE06 band edges through the electrostatic potential in that middle, with spin–orbit coupling in the valence edge. It and the interface energy are means of the cell's two interfaces. The interface energy is against the bulk semiconductor and the strained contact, whose strain energy is the learned potential's, at the chemical potentials given, which are in the middle of any range that is left free, and against the pure element for any added atoms. That with no reservoir has each cell at the potentials that favour it least, of those that the two crystals allow with the difference between the two mixed elements held as given. A relaxation has settled once its forces are under 0.12 eV/Å and the next step promises under 0.03 eV, or once they are under 0.35 eV/Å and two steps have gained under 0.03 eV.", "check_against_measurements": {"summary": "The calculated electron barriers were compared with 84 published values, for cleanly laid metals and a few silicides on 16 semiconductors, and their difference between two semiconductors under one contact was 0.42 eV off (root mean square), or 0.38 eV without two partly finished cases. Diamond, SiC, GaN and ZnO were then set aside, as their barriers had been 0.6 to 1.2 eV off in separate checks of changing the contact, and on the other eleven it was 0.30 eV off, against 0.58 eV for predicting none, with barriers that were 0.16 eV too low on average, and nearly 0.4 eV on ZnS, ZnTe and CdTe. The difference between two contacts on one III–V crystal was worse than predicting none, and so was that between two nitrides or other such compounds on Si or Ge. On Ge, counting a later comparison, six of the seven contacts that were calculated under 0.35 eV measure 0.49 to 0.60. The ordered alloys, InAs, GaSb, AlSb, AlP, BP, BAs, BeTe, CdSe, the polar faces of CdS, compound contacts on any of these but Si and Ge, hole barriers, interface energies and the effect of changing the face are unchecked.", "properties": {"electron barrier": {"bar": "missed, with an error in a change of 0.42 eV, against a bar of 0.40 and 1.50 for predicting no change, once two partly finished cases are counted", "least_change_taken_as_resolved": "0.45 eV"}}, "failed": {"a barrier's change between two contacts on one III–V crystal": "an error in a change of 0.22 eV, against a bar of 0.40 and 0.17 for predicting no change", "a barrier's change between two nitrides or other such compounds on Si or Ge": "an error in a change of 0.36 eV, against a bar of 0.40 and 0.26 for predicting no change"}}, "notes": ["arsenic's chemical potential is against its layers as r²SCAN relaxed them, which lie much further apart than in grey arsenic", "every interface is clean and at 0 K; the search lets the outer 3 to 4 Å of each crystal mix, which for a reactive metal can take up most or all of the contact, as that may be only 11 Å thick", "the search is short and can miss the lowest arrangement, and the barriers have no image lowering or band bending", "the k-mesh is shifted to leave out the zone's centre, so states at a band's very edge aren't sampled; a negative barrier means that the Fermi level lies in the band, and its size is rough", "VASP supplied the band edges' small steps from the k-mesh to the true extrema, and the spin–orbit shift", "the two mixed elements' chemical potentials differ as the energies of formation of InAs and InP do, or as nearly as the contact allows", "In₂AsP is an ordered crystal, which stands for the alloy with equal parts"], "caution": "Some of these results are doubtful; see the notes after them.", "electron_barrier_eV": -0.0, "hole_barrier_eV": 0.75, "hse06_band_gap_eV": 0.75, "interface_energy_J_per_m2": 1.28, "interface_energy_with_no_reservoir_J_per_m2": 1.5, "values_are": "means over the cells", "cells_without_a_result": 0, "barrier_standard_error_eV": 0.07, "barrier_standard_error_is": "from the 0.14 eV by which such a contact's cells usually scatter", "chemical_potentials_against_the_elements_eV": {"In": -0.37, "As": -0.39, "P": -0.37, "Re": 0.0}, "cells": [{"contact_face": "(10-10)", "contact_strains_percent": [2.7, -4.8], "area_angstrom2": 72.2, "formula": "As20In37P23Re65", "electron_barrier_eV": -0.09, "hole_barrier_eV": 0.84, "interface_energy_J_per_m2": 1.17, "rough_electron_barriers_at_the_semiconductors_upper_and_lower_faces_from_the_field_in_its_middle_eV": [0.08, -0.27], "k_mesh": [4, 4, 1], "largest_force_eV_per_angstrom": 0.081, "relaxation_settled": true, "thickest_mixed_layer_angstrom": 0.0, "contact_atoms": 65, "contact_atoms_over_3.6_angstrom_from_the_semiconductors": 38, "structure_from_the_learned_potential": {"lattice_angstrom": [[8.495, 0.0, 0.0], [0.0, 8.496, 0.0], [-3.535, 3.327, 41.626]], "species": ["Re", "Re", "Re", "Re", "Re", "Re", "Re", "Re", "Re", "Re", "Re", "Re", "Re", "Re", "Re", "Re", "Re", "P", "P", "P", "P", "P", "In", "In", "In", "In", "In", "As", "As", "As", "As", "In", "In", "In", "In", "P", "P", "P", "P", "In", "In", "In", "In", "As", "As", "As", "As", "In", "In", "In", "In", "P", "P", "P", "P", "In", "In", "In", "In", "As", "As", "As", "As", "In", "In", "In", "In", "P", "P", "P", "P", "In", "In", "In", "In", "As", "As", "As", "As", "In", "In", "In", "In", "P", "P", "P", "P", "In", "In", "In", "In", "As", "As", "As", "As", "P", "P", "Re", "Re", "Re", "Re", "Re", "Re", "Re", "Re", "Re", "Re", "Re", "Re", "Re", "Re", "Re", "Re", "Re", "Re", "Re", "Re", "Re", "Re", "Re", "Re", "Re", "Re", "Re", "Re", "Re", "Re", "Re", "Re", "Re", "Re", "Re", "Re", "Re", "Re", "Re", "Re", "Re", "Re", "Re", "Re", "Re", "Re", "Re", "Re"], "cartesian_positions_angstrom": [[5.649, 5.155, -17.262], [2.828, 5.155, -17.259], [8.484, 5.183, -17.228], [2.839, 0.94, -17.002], [5.64, 0.941, -17.0], [8.486, 0.896, -16.954], [7.037, 7.214, -16.352], [1.442, 7.213, -16.351], [7.066, 3.155, -16.256], [1.414, 3.153, -16.258], [4.241, 3.156, -16.248], [4.24, 7.161, -16.242], [5.61, 5.152, -14.71], [2.865, 5.152, -14.707], [7.108, 0.912, -14.645], [1.372, 0.913, -14.644], [4.24, 0.879, -14.584], [5.766, 7.483, -14.279], [5.687, 2.776, -14.274], [2.714, 7.482, -14.277], [2.793, 2.776, -14.272], [8.488, 2.792, -14.242], [8.485, 5.805, -14.31], [4.251, 4.633, -12.243], [8.494, -0.004, -12.23], [8.494, 4.245, -11.993], [4.24, 0.375, -11.926], [2.195, 4.234, -10.558], [6.303, 4.234, -10.553], [6.426, -0.003, -10.513], [2.062, 8.491, -10.508], [6.374, 6.364, -8.946], [6.374, 2.121, -8.938], [2.12, 6.36, -8.946], [2.12, 2.122, -8.938], [8.495, 6.372, -7.501], [8.495, 2.124, -7.501], [4.247, 6.372, -7.501], [4.247, 2.124, -7.501], [0.0, 0.0, -6.048], [8.495, 4.248, -6.048], [4.247, 0.0, -6.048], [4.247, 4.248, -6.048], [6.371, 8.496, -4.501], [6.371, 4.248, -4.501], [2.124, 8.496, -4.501], [2.124, 4.248, -4.501], [6.371, 6.372, -2.952], [6.371, 2.124, -2.952], [2.124, 6.372, -2.952], [2.124, 2.124, -2.952], [8.495, 6.372, -1.5], [8.495, 2.124, -1.5], [4.247, 6.372, -1.5], [4.247, 2.124, -1.5], [0.0, 0.0, -0.047], [8.495, 4.248, -0.047], [4.247, 0.0, -0.047], [4.247, 4.248, -0.047], [6.371, 8.496, 1.5], [6.371, 4.248, 1.5], [2.124, 8.496, 1.5], [2.124, 4.248, 1.5], [6.371, 6.372, 3.048], [6.371, 2.124, 3.048], [2.124, 6.372, 3.048], [2.124, 2.124, 3.048], [8.495, 6.372, 4.501], [8.495, 2.124, 4.501], [4.247, 6.372, 4.501], [4.247, 2.124, 4.501], [0.0, 0.0, 5.954], [8.495, 4.248, 5.954], [4.247, 0.0, 5.954], [4.247, 4.248, 5.954], [6.371, 8.496, 7.501], [6.371, 4.248, 7.501], [2.124, 8.496, 7.501], [2.124, 4.248, 7.501], [6.435, 6.379, 9.068], [6.302, 2.116, 9.067], [2.148, 6.368, 9.006], [2.09, 2.128, 9.005], [4.246, 6.4, 10.484], [-0.006, 2.08, 10.486], [4.136, 2.124, 10.533], [0.105, 6.355, 10.54], [4.091, 4.326, 12.03], [0.15, 4.156, 12.035], [3.859, 8.444, 12.086], [0.377, 0.042, 12.09], [2.129, 2.221, 13.49], [2.106, 6.277, 13.492], [7.517, 6.38, 13.553], [5.215, 2.114, 13.548], [7.642, 2.112, 13.772], [5.085, 6.383, 13.771], [2.119, 0.003, 14.708], [4.946, 4.255, 14.845], [7.788, 4.244, 14.848], [4.953, 8.492, 14.852], [7.78, 0.008, 14.855], [2.118, 4.25, 14.918], [0.695, 6.386, 15.656], [3.538, 2.108, 15.655], [0.74, 2.107, 15.663], [3.496, 6.386, 15.665], [6.35, 2.131, 15.782], [6.376, 6.363, 15.784], [0.703, 8.495, 17.208], [3.526, 0.001, 17.207], [3.529, 4.248, 17.23], [0.701, 4.247, 17.233], [6.36, -0.0, 17.283], [6.36, 4.248, 17.297], [2.122, 2.124, 18.029], [2.112, 6.372, 18.031], [7.803, 6.373, 18.084], [4.924, 2.124, 18.086], [7.808, 2.123, 18.084], [4.92, 6.373, 18.09], [4.939, 0.003, 19.683], [4.944, 4.249, 19.709], [2.117, 0.001, 19.652], [2.118, 4.25, 19.68], [7.783, 0.001, 19.678], [7.778, 4.25, 19.706], [3.518, 2.124, 20.486], [3.519, 6.374, 20.49], [0.714, 2.131, 20.479], [0.713, 6.367, 20.484], [6.367, 2.124, 20.487], [6.364, 6.374, 20.492], [3.554, -0.0, 22.082], [3.535, 4.256, 22.116], [0.703, 0.007, 22.049], [0.702, 4.249, 22.113], [6.342, -0.0, 22.085], [6.364, 4.256, 22.123], [2.119, 2.172, 22.928], [2.119, 6.327, 22.92], [7.781, 2.17, 22.928], [7.781, 6.328, 22.919], [4.95, 2.185, 22.898], [4.949, 6.322, 22.946]]}, "structure_relaxed_in_r2scan": {"lattice_angstrom": [[8.495, 0.0, 0.0], [0.0, 8.496, 0.0], [-3.536, 3.315, 41.656]], "species": ["Re", "Re", "Re", "Re", "Re", "Re", "Re", "Re", "Re", "Re", "Re", "Re", "Re", "Re", "Re", "Re", "Re", "P", "P", "P", "P", "P", "In", "In", "In", "In", "In", "As", "As", "As", "As", "In", "In", "In", "In", "P", "P", "P", "P", "In", "In", "In", "In", "As", "As", "As", "As", "In", "In", "In", "In", "P", "P", "P", "P", "In", "In", "In", "In", "As", "As", "As", "As", "In", "In", "In", "In", "P", "P", "P", "P", "In", "In", "In", "In", "As", "As", "As", "As", "In", "In", "In", "In", "P", "P", "P", "P", "In", "In", "In", "In", "As", "As", "As", "As", "P", "P", "Re", "Re", "Re", "Re", "Re", "Re", "Re", "Re", "Re", "Re", "Re", "Re", "Re", "Re", "Re", "Re", "Re", "Re", "Re", "Re", "Re", "Re", "Re", "Re", "Re", "Re", "Re", "Re", "Re", "Re", "Re", "Re", "Re", "Re", "Re", "Re", "Re", "Re", "Re", "Re", "Re", "Re", "Re", "Re", "Re", "Re", "Re", "Re"], "cartesian_positions_angstrom": [[5.644, 5.168, -17.256], [2.833, 5.169, -17.25], [8.485, 5.183, -17.241], [2.838, 0.942, -17.022], [5.64, 0.942, -17.026], [8.482, 0.929, -16.96], [7.032, 7.242, -16.394], [1.446, 7.246, -16.392], [7.06, 3.145, -16.272], [1.42, 3.143, -16.27], [4.239, 3.158, -16.239], [4.24, 7.17, -16.227], [5.631, 5.154, -14.719], [2.848, 5.155, -14.715], [7.111, 0.91, -14.642], [1.366, 0.908, -14.642], [4.241, 0.892, -14.568], [5.787, 7.474, -14.315], [5.711, 2.787, -14.283], [2.695, 7.475, -14.313], [2.769, 2.785, -14.281], [8.487, 2.79, -14.213], [8.486, 5.819, -14.36], [4.246, 4.631, -12.279], [8.494, 0.03, -12.258], [8.496, 4.325, -12.019], [4.244, 0.38, -11.907], [2.199, 4.234, -10.559], [6.296, 4.235, -10.56], [6.445, -0.015, -10.509], [2.046, 8.479, -10.506], [6.373, 6.341, -8.955], [6.375, 2.118, -8.953], [2.121, 6.339, -8.954], [2.12, 2.117, -8.952], [8.495, 6.372, -7.501], [8.495, 2.124, -7.501], [4.247, 6.372, -7.501], [4.247, 2.124, -7.501], [0.0, 0.0, -6.048], [8.495, 4.248, -6.048], [4.247, 0.0, -6.048], [4.247, 4.248, -6.048], [6.371, 8.496, -4.501], [6.371, 4.248, -4.501], [2.124, 8.496, -4.501], [2.124, 4.248, -4.501], [6.371, 6.372, -2.952], [6.371, 2.124, -2.952], [2.124, 6.372, -2.952], [2.124, 2.124, -2.952], [8.495, 6.372, -1.5], [8.495, 2.124, -1.5], [4.247, 6.372, -1.5], [4.247, 2.124, -1.5], [0.0, 0.0, -0.047], [8.495, 4.248, -0.047], [4.247, 0.0, -0.047], [4.247, 4.248, -0.047], [6.371, 8.496, 1.5], [6.371, 4.248, 1.5], [2.124, 8.496, 1.5], [2.124, 4.248, 1.5], [6.371, 6.372, 3.048], [6.371, 2.124, 3.048], [2.124, 6.372, 3.048], [2.124, 2.124, 3.048], [8.495, 6.372, 4.501], [8.495, 2.124, 4.501], [4.247, 6.372, 4.501], [4.247, 2.124, 4.501], [0.0, 0.0, 5.954], [8.495, 4.248, 5.954], [4.247, 0.0, 5.954], [4.247, 4.248, 5.954], [6.371, 8.496, 7.501], [6.371, 4.248, 7.501], [2.124, 8.496, 7.501], [2.124, 4.248, 7.501], [6.433, 6.378, 9.085], [6.307, 2.118, 9.085], [2.151, 6.369, 9.02], [2.094, 2.127, 9.021], [4.246, 6.386, 10.492], [-0.002, 2.106, 10.493], [4.148, 2.113, 10.534], [0.097, 6.378, 10.535], [4.029, 4.302, 12.078], [0.215, 4.188, 12.08], [3.91, 8.439, 12.112], [0.33, 0.051, 12.112], [2.133, 2.186, 13.479], [2.109, 6.305, 13.476], [7.458, 6.388, 13.561], [5.272, 2.102, 13.563], [7.661, 2.111, 13.799], [5.071, 6.379, 13.8], [2.119, -0.002, 14.692], [4.971, 4.24, 14.887], [7.76, 4.251, 14.884], [4.972, 8.494, 14.912], [7.762, -0.003, 14.911], [2.119, 4.246, 14.864], [0.707, 6.382, 15.679], [3.531, 2.107, 15.681], [0.744, 2.107, 15.688], [3.494, 6.379, 15.687], [6.365, 2.132, 15.836], [6.371, 6.356, 15.837], [0.711, 8.49, 17.234], [3.526, -0.001, 17.226], [3.536, 4.242, 17.234], [0.703, 4.249, 17.227], [6.366, -0.002, 17.339], [6.366, 4.244, 17.351], [2.126, 2.14, 18.084], [2.114, 6.351, 18.082], [7.815, 6.367, 18.122], [4.914, 2.118, 18.123], [7.826, 2.123, 18.124], [4.907, 6.37, 18.129], [4.94, 0.001, 19.708], [4.946, 4.24, 19.723], [2.114, -0.007, 19.667], [2.121, 4.251, 19.707], [7.789, -0.004, 19.702], [7.783, 4.247, 19.73], [3.517, 2.122, 20.515], [3.52, 6.365, 20.524], [0.712, 2.117, 20.512], [0.713, 6.369, 20.52], [6.371, 2.127, 20.533], [6.374, 6.358, 20.534], [3.549, -0.008, 22.096], [3.544, 4.253, 22.167], [0.704, 0.004, 22.071], [0.701, 4.246, 22.161], [6.349, -0.008, 22.108], [6.36, 4.252, 22.175], [2.11, 2.161, 22.96], [2.11, 6.321, 22.947], [7.793, 2.156, 22.962], [7.794, 6.326, 22.95], [4.945, 2.156, 22.908], [4.947, 6.339, 22.962]]}}, {"contact_face": "(10-11)", "contact_strains_percent": [1.2, -4.2], "area_angstrom2": 108.3, "formula": "As31In54P33Re111", "electron_barrier_eV": -0.13, "hole_barrier_eV": 0.88, "interface_energy_J_per_m2": 1.32, "k_mesh": [4, 2, 1], "largest_force_eV_per_angstrom": 0.104, "relaxation_settled": true, "thickest_mixed_layer_angstrom": 0.6, "contact_atoms": 111, "contact_atoms_over_3.6_angstrom_from_the_semiconductors": 70, "structure_from_the_learned_potential": {"lattice_angstrom": [[8.495, 0.0, 0.0], [0.0, 12.744, 0.0], [-3.79, 6.206, 43.291]], "species": ["Re", "Re", "Re", "Re", "Re", "Re", "Re", "Re", "Re", "Re", "Re", "Re", "Re", "Re", "Re", "Re", "P", "Re", "Re", "Re", "Re", "Re", "Re", "Re", "Re", "Re", "Re", "Re", "Re", "Re", "Re", "Re", "P", "P", "P", "P", "P", "P", "P", "In", "In", "In", "In", "In", "In", "As", "As", "As", "As", "As", "As", "In", "In", "In", "In", "In", "In", "P", "P", "P", "P", "P", "P", "In", "In", "In", "In", "In", "In", "As", "As", "As", "As", "As", "As", "In", "In", "In", "In", "In", "In", "P", "P", "P", "P", "P", "P", "In", "In", "In", "In", "In", "In", "As", "As", "As", "As", "As", "As", "In", "In", "In", "In", "In", "In", "P", "P", "P", "P", "P", "P", "In", "In", "In", "In", "In", "In", "As", "As", "As", "As", "As", "As", "In", "In", "In", "In", "In", "In", "P", "P", "P", "P", "P", "P", "In", "In", "In", "In", "In", "In", "As", "As", "As", "P", "As", "As", "As", "As", "Re", "Re", "Re", "Re", "Re", "Re", "Re", "Re", "Re", "Re", "Re", "Re", "Re", "Re", "Re", "Re", "Re", "Re", "Re", "Re", "Re", "Re", "Re", "Re", "Re", "Re", "Re", "Re", "Re", "Re", "Re", "Re", "Re", "Re", "Re", "Re", "Re", "Re", "Re", "Re", "Re", "Re", "Re", "Re", "Re", "Re", "Re", "Re", "Re", "Re", "Re", "Re", "Re", "Re", "Re", "Re", "Re", "Re", "Re", "Re", "Re", "Re", "Re", "Re", "Re", "Re", "Re", "Re", "Re", "Re", "Re", "Re", "Re", "Re", "Re", "Re", "Re", "Re", "Re", "Re"], "cartesian_positions_angstrom": [[6.923, 9.407, -17.633], [2.569, 6.15, -17.522], [0.458, 7.732, -17.524], [2.634, 12.496, -17.481], [6.856, 2.965, -17.464], [4.745, 10.855, -17.486], [0.511, 1.368, -17.442], [4.718, 4.592, -17.429], [4.305, 8.222, -17.315], [2.229, 9.842, -17.192], [6.437, 6.661, -17.177], [0.128, 11.46, -17.189], [4.323, 1.906, -17.119], [2.208, 3.498, -17.093], [6.452, 0.266, -17.055], [0.058, 5.11, -17.086], [6.178, 8.516, -15.528], [0.132, 9.409, -15.427], [2.164, 7.883, -15.423], [4.383, 12.422, -15.383], [6.44, 4.701, -15.332], [4.31, 6.381, -15.323], [2.296, 1.37, -15.307], [0.118, 3.022, -15.292], [6.587, 10.989, -15.321], [1.953, 11.416, -15.146], [6.157, 2.012, -15.097], [1.882, 5.305, -15.091], [8.327, 0.396, -15.057], [3.999, 3.652, -14.99], [4.072, 9.632, -15.057], [8.015, 6.968, -14.963], [4.23, 1.533, -13.845], [8.376, 5.001, -13.845], [1.996, 3.218, -13.796], [0.004, 11.09, -13.751], [5.98, 6.334, -13.624], [5.045, 11.113, -13.471], [7.681, 1.994, -13.291], [8.469, 8.394, -12.486], [4.539, 4.316, -12.346], [4.174, 8.525, -12.469], [-0.003, 0.021, -11.832], [4.336, 0.133, -11.732], [-0.0, 3.979, -11.552], [2.087, 8.452, -10.76], [6.341, 8.524, -10.759], [2.359, 4.275, -10.514], [2.139, -0.005, -10.392], [6.251, 4.274, -10.335], [6.435, 0.001, -10.254], [6.367, 10.471, -8.953], [6.364, 2.162, -8.835], [6.364, 6.527, -8.98], [2.118, 10.482, -8.989], [2.141, 2.198, -8.917], [2.123, 6.416, -8.996], [8.495, 10.62, -7.501], [8.495, 2.124, -7.501], [8.495, 6.372, -7.501], [4.247, 10.62, -7.501], [4.247, 2.124, -7.501], [4.247, 6.372, -7.501], [0.0, 0.0, -6.048], [0.0, 4.248, -6.048], [0.0, 8.496, -6.048], [4.247, 0.0, -6.048], [4.247, 4.248, -6.048], [4.247, 8.496, -6.048], [6.371, 12.744, -4.501], [6.371, 4.248, -4.501], [6.371, 8.496, -4.501], [2.124, 12.744, -4.501], [2.124, 4.248, -4.501], [2.124, 8.496, -4.501], [6.371, 10.62, -2.952], [6.371, 2.124, -2.952], [6.371, 6.372, -2.952], [2.124, 10.62, -2.952], [2.124, 2.124, -2.952], [2.124, 6.372, -2.952], [8.495, 10.62, -1.5], [8.495, 2.124, -1.5], [8.495, 6.372, -1.5], [4.247, 10.62, -1.5], [4.247, 2.124, -1.5], [4.247, 6.372, -1.5], [0.0, 0.0, -0.047], [0.0, 4.248, -0.047], [0.0, 8.496, -0.047], [4.247, 0.0, -0.047], [4.247, 4.248, -0.047], [4.247, 8.496, -0.047], [6.371, 12.744, 1.5], [6.371, 4.248, 1.5], [6.371, 8.496, 1.5], [2.124, 12.744, 1.5], [2.124, 4.248, 1.5], [2.124, 8.496, 1.5], [6.371, 10.62, 3.048], [6.371, 2.124, 3.048], [6.371, 6.372, 3.048], [2.124, 10.62, 3.048], [2.124, 2.124, 3.048], [2.124, 6.372, 3.048], [8.495, 10.62, 4.501], [8.495, 2.124, 4.501], [8.495, 6.372, 4.501], [4.247, 10.62, 4.501], [4.247, 2.124, 4.501], [4.247, 6.372, 4.501], [0.0, 0.0, 5.954], [0.0, 4.248, 5.954], [0.0, 8.496, 5.954], [4.247, 0.0, 5.954], [4.247, 4.248, 5.954], [4.247, 8.496, 5.954], [6.371, 12.744, 7.501], [6.371, 4.248, 7.501], [6.371, 8.496, 7.501], [2.124, 12.744, 7.501], [2.124, 4.248, 7.501], [2.124, 8.496, 7.501], [6.321, 10.616, 9.061], [6.327, 2.135, 9.017], [6.294, 6.362, 9.029], [2.369, 10.618, 9.065], [2.075, 2.122, 9.013], [2.042, 6.373, 9.038], [0.115, 10.684, 10.29], [8.451, 2.337, 10.45], [4.201, 1.913, 10.449], [8.401, 6.28, 10.48], [4.171, 6.479, 10.506], [4.374, 10.528, 10.799], [4.105, 4.18, 11.519], [8.423, 0.094, 11.646], [8.379, 8.558, 11.7], [8.482, 4.327, 12.293], [4.314, 12.742, 12.375], [4.234, 8.319, 12.483], [1.638, 7.348, 13.393], [5.964, 4.084, 13.395], [1.776, 0.835, 13.428], [7.424, 10.361, 13.529], [2.522, 10.65, 13.705], [2.558, 4.205, 13.697], [6.828, 0.985, 13.699], [6.783, 7.441, 13.703], [4.807, 0.673, 15.151], [0.549, 3.941, 15.187], [2.738, 8.668, 15.205], [6.956, 5.477, 15.199], [0.571, 10.262, 15.24], [4.823, 7.2, 15.224], [2.745, 2.268, 15.216], [6.892, 11.817, 15.307], [0.214, 1.288, 15.436], [2.34, 6.024, 15.448], [4.456, 4.489, 15.457], [6.536, 2.8, 15.454], [0.202, 7.58, 15.49], [6.608, 9.242, 15.494], [4.42, 10.789, 15.531], [2.292, 12.364, 15.547], [0.249, 11.977, 17.225], [4.507, 2.429, 17.221], [2.355, 3.988, 17.257], [0.27, 5.601, 17.242], [6.601, 7.158, 17.299], [4.513, 8.778, 17.293], [6.594, 0.815, 17.296], [2.373, 10.338, 17.342], [8.318, 2.928, 17.556], [4.081, 12.5, 17.576], [8.322, 9.294, 17.588], [4.071, 6.109, 17.576], [6.214, 4.534, 17.587], [1.966, 7.718, 17.61], [1.95, 1.347, 17.618], [6.19, 10.881, 17.681], [6.256, 2.501, 19.39], [8.394, 7.279, 19.404], [6.26, 8.849, 19.436], [8.38, 0.906, 19.396], [2.019, 5.689, 19.398], [2.003, 12.051, 19.406], [4.138, 4.092, 19.38], [4.136, 10.474, 19.418], [7.968, 4.628, 19.723], [1.587, 9.381, 19.773], [7.975, 10.997, 19.734], [1.593, 3.038, 19.726], [3.722, 7.818, 19.745], [3.72, 1.437, 19.724], [5.84, 6.21, 19.749], [5.839, 12.586, 19.757], [8.023, 2.591, 21.51], [1.66, 7.369, 21.568], [8.029, 8.965, 21.553], [1.658, 0.998, 21.504], [3.789, 5.791, 21.525], [3.772, 12.139, 21.541], [5.91, 4.188, 21.521], [5.907, 10.554, 21.547], [1.236, 4.731, 21.848], [3.365, 9.488, 21.894], [1.241, 11.08, 21.875], [3.369, 3.138, 21.845], [5.485, 7.906, 21.895], [5.477, 1.527, 21.852], [7.616, 6.322, 21.874], [7.602, 12.672, 21.865], [1.306, 2.688, 23.602], [3.435, 7.484, 23.714], [1.294, 9.058, 23.7], [3.413, 1.085, 23.64], [5.555, 5.88, 23.655], [5.532, 12.235, 23.677], [7.687, 4.288, 23.65], [7.66, 10.638, 23.693], [3.003, 4.855, 23.958], [5.137, 9.601, 24.031], [2.998, 11.183, 24.033], [5.144, 3.228, 23.961], [7.258, 7.999, 24.031], [7.248, 1.621, 23.962], [0.889, 6.398, 24.037], [0.877, 0.012, 23.946]]}, "structure_relaxed_in_r2scan": {"lattice_angstrom": [[8.495, 0.0, 0.0], [0.0, 12.744, 0.0], [-3.681, 6.265, 43.414]], "species": ["Re", "Re", "Re", "Re", "Re", "Re", "Re", "Re", "Re", "Re", "Re", "Re", "Re", "Re", "Re", "Re", "P", "Re", "Re", "Re", "Re", "Re", "Re", "Re", "Re", "Re", "Re", "Re", "Re", "Re", "Re", "Re", "P", "P", "P", "P", "P", "P", "P", "In", "In", "In", "In", "In", "In", "As", "As", "As", "As", "As", "As", "In", "In", "In", "In", "In", "In", "P", "P", "P", "P", "P", "P", "In", "In", "In", "In", "In", "In", "As", "As", "As", "As", "As", "As", "In", "In", "In", "In", "In", "In", "P", "P", "P", "P", "P", "P", "In", "In", "In", "In", "In", "In", "As", "As", "As", "As", "As", "As", "In", "In", "In", "In", "In", "In", "P", "P", "P", "P", "P", "P", "In", "In", "In", "In", "In", "In", "As", "As", "As", "As", "As", "As", "In", "In", "In", "In", "In", "In", "P", "P", "P", "P", "P", "P", "In", "In", "In", "In", "In", "In", "As", "As", "As", "P", "As", "As", "As", "As", "Re", "Re", "Re", "Re", "Re", "Re", "Re", "Re", "Re", "Re", "Re", "Re", "Re", "Re", "Re", "Re", "Re", "Re", "Re", "Re", "Re", "Re", "Re", "Re", "Re", "Re", "Re", "Re", "Re", "Re", "Re", "Re", "Re", "Re", "Re", "Re", "Re", "Re", "Re", "Re", "Re", "Re", "Re", "Re", "Re", "Re", "Re", "Re", "Re", "Re", "Re", "Re", "Re", "Re", "Re", "Re", "Re", "Re", "Re", "Re", "Re", "Re", "Re", "Re", "Re", "Re", "Re", "Re", "Re", "Re", "Re", "Re", "Re", "Re", "Re", "Re", "Re", "Re", "Re", "Re"], "cartesian_positions_angstrom": [[6.884, 9.402, -17.678], [2.528, 6.124, -17.552], [0.39, 7.691, -17.56], [2.569, 12.445, -17.466], [6.798, 2.925, -17.462], [4.692, 10.819, -17.529], [0.452, 1.344, -17.478], [4.666, 4.551, -17.437], [4.235, 8.146, -17.296], [2.21, 9.812, -17.265], [6.394, 6.653, -17.232], [0.089, 11.437, -17.236], [4.284, 1.892, -17.197], [2.146, 3.457, -17.126], [6.42, 0.254, -17.143], [0.012, 5.117, -17.127], [6.177, 8.524, -15.555], [0.109, 9.427, -15.5], [2.144, 7.89, -15.424], [4.355, 12.458, -15.423], [6.425, 4.712, -15.382], [4.251, 6.342, -15.309], [2.265, 1.372, -15.344], [0.102, 3.051, -15.339], [6.532, 11.025, -15.373], [1.932, 11.369, -15.154], [6.132, 1.985, -15.14], [1.847, 5.317, -15.145], [8.333, 0.399, -15.074], [3.962, 3.609, -15.058], [4.07, 9.635, -15.102], [7.989, 6.977, -14.991], [4.19, 1.492, -13.833], [8.366, 4.991, -13.846], [1.96, 3.193, -13.786], [-0.085, 11.042, -13.749], [5.992, 6.291, -13.639], [4.976, 11.142, -13.521], [7.653, 2.049, -13.355], [8.447, 8.364, -12.504], [4.446, 4.314, -12.406], [4.038, 8.37, -12.606], [0.116, 0.097, -11.949], [4.405, 0.136, -11.682], [0.063, 4.025, -11.526], [2.054, 8.439, -10.753], [6.265, 8.508, -10.82], [2.397, 4.284, -10.451], [2.176, -0.02, -10.387], [6.233, 4.256, -10.401], [6.559, 0.002, -10.294], [6.37, 10.457, -8.998], [6.367, 2.162, -8.866], [6.357, 6.514, -9.022], [2.12, 10.466, -8.989], [2.141, 2.179, -8.913], [2.125, 6.432, -8.972], [8.495, 10.62, -7.501], [8.495, 2.124, -7.501], [8.495, 6.372, -7.501], [4.247, 10.62, -7.501], [4.247, 2.124, -7.501], [4.247, 6.372, -7.501], [0.0, 0.0, -6.048], [0.0, 4.248, -6.048], [0.0, 8.496, -6.048], [4.247, 0.0, -6.048], [4.247, 4.248, -6.048], [4.247, 8.496, -6.048], [6.371, 12.744, -4.501], [6.371, 4.248, -4.501], [6.371, 8.496, -4.501], [2.124, 12.744, -4.501], [2.124, 4.248, -4.501], [2.124, 8.496, -4.501], [6.371, 10.62, -2.952], [6.371, 2.124, -2.952], [6.371, 6.372, -2.952], [2.124, 10.62, -2.952], [2.124, 2.124, -2.952], [2.124, 6.372, -2.952], [8.495, 10.62, -1.5], [8.495, 2.124, -1.5], [8.495, 6.372, -1.5], [4.247, 10.62, -1.5], [4.247, 2.124, -1.5], [4.247, 6.372, -1.5], [0.0, 0.0, -0.047], [0.0, 4.248, -0.047], [0.0, 8.496, -0.047], [4.247, 0.0, -0.047], [4.247, 4.248, -0.047], [4.247, 8.496, -0.047], [6.371, 12.744, 1.5], [6.371, 4.248, 1.5], [6.371, 8.496, 1.5], [2.124, 12.744, 1.5], [2.124, 4.248, 1.5], [2.124, 8.496, 1.5], [6.371, 10.62, 3.048], [6.371, 2.124, 3.048], [6.371, 6.372, 3.048], [2.124, 10.62, 3.048], [2.124, 2.124, 3.048], [2.124, 6.372, 3.048], [8.495, 10.62, 4.501], [8.495, 2.124, 4.501], [8.495, 6.372, 4.501], [4.247, 10.62, 4.501], [4.247, 2.124, 4.501], [4.247, 6.372, 4.501], [0.0, 0.0, 5.954], [0.0, 4.248, 5.954], [0.0, 8.496, 5.954], [4.247, 0.0, 5.954], [4.247, 4.248, 5.954], [4.247, 8.496, 5.954], [6.371, 12.744, 7.501], [6.371, 4.248, 7.501], [6.371, 8.496, 7.501], [2.124, 12.744, 7.501], [2.124, 4.248, 7.501], [2.124, 8.496, 7.501], [6.335, 10.613, 9.06], [6.322, 2.138, 9.04], [6.28, 6.364, 9.051], [2.39, 10.627, 9.078], [2.064, 2.119, 9.03], [2.039, 6.377, 9.058], [0.124, 10.69, 10.283], [8.444, 2.36, 10.475], [4.185, 1.906, 10.47], [8.39, 6.297, 10.5], [4.155, 6.495, 10.545], [4.395, 10.546, 10.778], [4.056, 4.176, 11.508], [8.375, 0.1, 11.626], [8.364, 8.574, 11.699], [8.44, 4.349, 12.365], [4.328, 12.711, 12.404], [4.181, 8.386, 12.515], [1.563, 7.318, 13.479], [5.86, 4.038, 13.48], [1.673, 0.849, 13.493], [7.386, 10.272, 13.546], [2.476, 10.679, 13.692], [2.572, 4.182, 13.736], [6.821, 0.973, 13.705], [6.716, 7.406, 13.722], [4.774, 0.668, 15.175], [0.525, 3.878, 15.224], [2.742, 8.65, 15.22], [6.995, 5.4, 15.218], [0.53, 10.226, 15.273], [4.755, 7.093, 15.283], [2.777, 2.188, 15.247], [6.838, 11.74, 15.33], [0.165, 1.22, 15.479], [2.298, 5.967, 15.514], [4.431, 4.414, 15.531], [6.493, 2.725, 15.544], [0.141, 7.514, 15.573], [6.582, 9.185, 15.546], [4.335, 10.745, 15.59], [2.186, 12.294, 15.612], [0.209, 11.931, 17.337], [4.508, 2.411, 17.351], [2.36, 3.946, 17.304], [0.282, 5.575, 17.344], [6.587, 7.114, 17.344], [4.516, 8.742, 17.36], [6.584, 0.776, 17.354], [2.363, 10.311, 17.405], [8.334, 2.909, 17.582], [4.091, 12.496, 17.574], [8.31, 9.277, 17.638], [4.066, 6.066, 17.628], [6.248, 4.528, 17.611], [1.995, 7.734, 17.615], [1.962, 1.322, 17.673], [6.204, 10.868, 17.698], [6.272, 2.495, 19.454], [8.404, 7.264, 19.461], [6.258, 8.83, 19.5], [8.366, 0.879, 19.477], [2.023, 5.684, 19.461], [2.02, 12.046, 19.466], [4.143, 4.073, 19.476], [4.125, 10.457, 19.477], [7.968, 4.57, 19.8], [1.585, 9.333, 19.825], [8.0, 10.992, 19.793], [1.62, 3.027, 19.746], [3.744, 7.807, 19.786], [3.724, 1.404, 19.785], [5.876, 6.194, 19.773], [5.83, 12.554, 19.79], [8.049, 2.581, 21.607], [1.666, 7.352, 21.658], [8.051, 8.976, 21.636], [1.682, 1.01, 21.584], [3.814, 5.804, 21.595], [3.79, 12.136, 21.647], [5.911, 4.178, 21.606], [5.93, 10.549, 21.628], [1.288, 4.729, 21.898], [3.425, 9.501, 21.925], [1.295, 11.088, 21.927], [3.385, 3.116, 21.92], [5.516, 7.89, 21.961], [5.542, 1.556, 21.895], [7.664, 6.336, 21.914], [7.629, 12.651, 21.943], [1.321, 2.697, 23.718], [3.47, 7.508, 23.793], [1.35, 9.094, 23.774], [3.452, 1.089, 23.736], [5.591, 5.896, 23.772], [5.585, 12.274, 23.755], [7.72, 4.325, 23.729], [7.696, 10.637, 23.807], [3.072, 4.879, 24.003], [5.206, 9.636, 24.1], [3.052, 11.175, 24.126], [5.192, 3.24, 24.041], [7.316, 8.003, 24.109], [7.293, 1.642, 24.038], [0.934, 6.392, 24.115], [0.935, 0.031, 23.99]]}}, {"contact_face": "(0001)", "contact_strains_percent": [1.4, -4.7], "area_angstrom2": 108.3, "formula": "As31In54P31Re117", "electron_barrier_eV": 0.14, "hole_barrier_eV": 0.61, "interface_energy_J_per_m2": 1.47, "rough_electron_barriers_at_the_semiconductors_upper_and_lower_faces_from_the_field_in_its_middle_eV": [0.26, 0.01], "k_mesh": [4, 2, 1], "largest_force_eV_per_angstrom": 0.063, "relaxation_settled": true, "thickest_mixed_layer_angstrom": 0.3, "contact_atoms": 117, "contact_atoms_over_3.6_angstrom_from_the_semiconductors": 80, "structure_from_the_learned_potential": {"lattice_angstrom": [[4.247, 8.496, 0.0], [-8.495, 8.496, 0.0], [2.552, 0.412, 43.545]], "species": ["Re", "Re", "Re", "Re", "Re", "Re", "Re", "Re", "Re", "Re", "Re", "Re", "Re", "Re", "Re", "Re", "Re", "Re", "Re", "Re", "Re", "Re", "Re", "Re", "Re", "Re", "Re", "Re", "Re", "Re", "Re", "Re", "Re", "Re", "P", "P", "P", "P", "P", "P", "P", "As", "In", "In", "In", "In", "In", "In", "As", "As", "As", "As", "As", "As", "In", "In", "In", "In", "In", "In", "P", "P", "P", "P", "P", "P", "In", "In", "In", "In", "In", "In", "As", "As", "As", "As", "As", "As", "In", "In", "In", "In", "In", "In", "P", "P", "P", "P", "P", "P", "In", "In", "In", "In", "In", "In", "As", "As", "As", "As", "As", "As", "In", "In", "In", "In", "In", "In", "P", "P", "P", "P", "P", "P", "In", "In", "In", "In", "In", "In", "As", "As", "As", "As", "As", "As", "In", "In", "In", "In", "In", "In", "P", "P", "P", "P", "P", "P", "In", "In", "In", "In", "In", "In", "As", "As", "As", "As", "Re", "Re", "Re", "As", "Re", "Re", "As", "Re", "Re", "Re", "Re", "Re", "Re", "Re", "Re", "Re", "Re", "Re", "Re", "Re", "Re", "Re", "Re", "Re", "Re", "Re", "Re", "Re", "Re", "Re", "Re", "Re", "Re", "Re", "Re", "Re", "Re", "Re", "Re", "Re", "Re", "Re", "Re", "Re", "Re", "Re", "Re", "Re", "Re", "Re", "Re", "Re", "Re", "Re", "Re", "Re", "Re", "Re", "Re", "Re", "Re", "Re", "Re", "Re", "Re", "Re", "Re", "Re", "Re", "Re", "Re", "Re", "Re", "Re", "Re", "Re", "Re", "Re", "Re", "Re", "Re", "Re", "Re", "Re", "Re"], "cartesian_positions_angstrom": [[1.632, 4.802, -17.685], [2.381, 9.31, -17.671], [-4.875, 8.314, -17.636], [-4.105, 12.796, -17.632], [-7.627, 8.806, -17.636], [-1.15, 5.317, -17.587], [0.622, 7.309, -17.563], [-1.348, 12.306, -17.53], [-0.4, 9.821, -17.544], [-2.103, 7.786, -17.545], [-2.887, 3.316, -17.542], [-0.112, 2.817, -17.535], [-5.112, 15.31, -17.528], [-2.385, 14.817, -17.483], [-3.126, 10.317, -17.494], [-5.864, 10.822, -17.482], [-3.876, 5.824, -17.464], [0.405, 5.716, -15.475], [-6.148, 9.211, -15.469], [-5.41, 13.697, -15.481], [-0.415, 1.229, -15.452], [-3.395, 8.72, -15.436], [-2.65, 13.211, -15.417], [1.182, 10.243, -15.413], [-0.603, 8.269, -15.406], [-1.437, 3.789, -15.398], [2.066, 7.79, -15.387], [-4.109, 4.266, -15.302], [-5.14, 6.809, -15.244], [1.332, 3.292, -15.264], [-1.582, 10.775, -15.207], [-3.688, 15.802, -15.201], [-4.375, 11.291, -15.18], [-2.277, 6.285, -15.163], [-2.443, 14.667, -13.552], [-0.324, 2.726, -13.574], [3.061, 6.625, -13.579], [-3.125, 10.119, -13.526], [-0.526, 6.57, -13.49], [0.028, 10.703, -13.448], [-3.829, 6.084, -13.416], [-6.029, 10.572, -13.392], [-4.269, 12.779, -12.52], [0.075, 0.229, -12.413], [0.024, 8.589, -11.957], [-4.102, 8.27, -11.953], [-0.042, 4.596, -11.829], [-0.05, 12.658, -11.802], [-6.388, 8.471, -10.618], [2.259, 8.532, -10.596], [-6.26, 12.798, -10.578], [-2.319, 12.7, -10.55], [-2.147, 4.245, -10.335], [-2.043, 8.47, -10.352], [-2.139, 10.653, -8.921], [-2.15, 14.856, -8.994], [-6.368, 10.629, -9.012], [2.149, 6.404, -8.984], [2.134, 10.548, -8.917], [-2.124, 6.368, -8.851], [0.0, 10.62, -7.501], [-4.247, 6.372, -7.501], [-4.247, 10.62, -7.501], [-4.247, 14.868, -7.501], [0.0, 2.124, -7.501], [0.0, 6.372, -7.501], [0.0, 12.744, -6.048], [-4.247, 8.496, -6.048], [-4.247, 12.744, -6.048], [0.0, 0.0, -6.048], [0.0, 4.248, -6.048], [0.0, 8.496, -6.048], [-2.124, 12.744, -4.501], [-6.371, 8.496, -4.501], [-6.371, 12.744, -4.501], [2.124, 8.496, -4.501], [-2.124, 4.248, -4.501], [-2.124, 8.496, -4.501], [-2.124, 10.62, -2.952], [-2.124, 14.868, -2.952], [-6.371, 10.62, -2.952], [2.124, 6.372, -2.952], [2.124, 10.62, -2.952], [-2.124, 6.372, -2.952], [0.0, 10.62, -1.5], [-4.247, 6.372, -1.5], [-4.247, 10.62, -1.5], [-4.247, 14.868, -1.5], [0.0, 2.124, -1.5], [0.0, 6.372, -1.5], [0.0, 12.744, -0.047], [-4.247, 8.496, -0.047], [-4.247, 12.744, -0.047], [0.0, 0.0, -0.047], [0.0, 4.248, -0.047], [0.0, 8.496, -0.047], [-2.124, 12.744, 1.5], [-6.371, 8.496, 1.5], [-6.371, 12.744, 1.5], [2.124, 8.496, 1.5], [-2.124, 4.248, 1.5], [-2.124, 8.496, 1.5], [-2.124, 10.62, 3.048], [-2.124, 14.868, 3.048], [-6.371, 10.62, 3.048], [2.124, 6.372, 3.048], [2.124, 10.62, 3.048], [-2.124, 6.372, 3.048], [0.0, 10.62, 4.501], [-4.247, 6.372, 4.501], [-4.247, 10.62, 4.501], [-4.247, 14.868, 4.501], [0.0, 2.124, 4.501], [0.0, 6.372, 4.501], [0.0, 12.744, 5.954], [-4.247, 8.496, 5.954], [-4.247, 12.744, 5.954], [0.0, 0.0, 5.954], [0.0, 4.248, 5.954], [0.0, 8.496, 5.954], [-2.124, 12.744, 7.501], [-6.371, 8.496, 7.501], [-6.371, 12.744, 7.501], [2.124, 8.496, 7.501], [-2.124, 4.248, 7.501], [-2.124, 8.496, 7.501], [-2.087, 10.584, 9.032], [-2.198, 14.884, 9.012], [-6.345, 10.64, 9.047], [2.139, 6.363, 9.078], [2.171, 10.623, 9.058], [-2.199, 6.382, 9.087], [-4.216, 10.529, 10.456], [0.037, 10.543, 10.475], [-4.394, 6.354, 10.507], [0.05, 2.135, 10.524], [-4.23, 14.889, 10.579], [-0.002, 6.374, 10.53], [-3.765, 12.674, 11.898], [-0.489, 12.572, 12.003], [-0.138, 4.296, 12.088], [-8.24, 8.549, 12.146], [-4.633, 8.465, 12.144], [0.207, 8.39, 12.137], [-2.604, 5.775, 12.749], [-2.145, 9.853, 12.794], [-6.128, 11.681, 12.819], [2.188, 10.382, 12.858], [-1.795, 11.693, 14.57], [-4.269, 5.171, 14.662], [1.907, 8.65, 14.666], [-2.589, 14.176, 14.716], [-4.507, 12.404, 14.695], [1.13, 4.254, 14.724], [2.739, 6.246, 14.758], [-6.334, 10.16, 14.726], [-2.583, 7.226, 14.733], [-1.532, 4.679, 14.751], [-5.347, 7.731, 14.782], [-3.634, 9.734, 14.782], [-0.815, 9.197, 14.797], [-8.081, 8.089, 14.836], [-0.506, 2.17, 14.815], [0.912, 11.213, 14.811], [0.159, 6.712, 14.84], [-3.308, 11.288, 16.833], [-6.05, 11.752, 16.843], [-4.06, 6.724, 16.877], [2.186, 10.198, 16.892], [-1.34, 6.238, 16.905], [-0.599, 10.745, 16.911], [-7.795, 9.697, 16.937], [-3.064, 4.234, 16.942], [-2.35, 8.755, 16.942], [3.15, 7.719, 17.003], [-6.796, 7.205, 17.016], [-0.314, 3.725, 16.982], [0.428, 8.246, 17.005], [-5.078, 9.237, 16.99], [1.409, 5.732, 17.035], [-1.532, 13.219, 17.034], [-4.315, 13.763, 17.031], [-2.578, 7.218, 19.211], [-3.563, 9.725, 19.205], [-4.572, 12.205, 19.165], [-6.323, 10.216, 19.212], [1.181, 4.194, 19.207], [0.161, 6.708, 19.218], [-0.828, 9.214, 19.215], [-1.823, 11.699, 19.216], [-2.808, 14.188, 19.23], [2.919, 6.206, 19.244], [1.928, 8.712, 19.236], [0.927, 11.204, 19.19], [-4.308, 5.214, 19.212], [-5.306, 7.711, 19.222], [-8.063, 8.205, 19.212], [-0.579, 2.203, 19.21], [-1.574, 4.711, 19.22], [-2.321, 8.732, 21.48], [-3.317, 11.236, 21.45], [-4.316, 13.722, 21.476], [-6.067, 11.737, 21.458], [1.414, 5.728, 21.473], [0.422, 8.229, 21.467], [-0.564, 10.726, 21.457], [-1.553, 13.223, 21.483], [-6.814, 7.232, 21.453], [3.171, 7.733, 21.469], [2.17, 10.231, 21.472], [-3.067, 4.228, 21.471], [-4.062, 6.729, 21.47], [-5.062, 9.232, 21.452], [-7.816, 9.731, 21.462], [-0.328, 3.734, 21.458], [-1.33, 6.231, 21.468], [-2.569, 7.201, 23.728], [-3.564, 9.718, 23.733], [-4.564, 12.191, 23.688], [-6.313, 10.21, 23.701], [1.172, 4.202, 23.725], [0.162, 6.713, 23.71], [-0.807, 9.217, 23.749], [-1.82, 11.694, 23.702], [-2.804, 14.208, 23.714], [2.909, 6.207, 23.705], [1.92, 8.712, 23.724], [0.92, 11.217, 23.723], [-4.302, 5.217, 23.754], [-5.311, 7.702, 23.695], [-8.064, 8.195, 23.694], [-0.587, 2.216, 23.709], [-1.571, 4.722, 23.753]]}, "structure_relaxed_in_r2scan": {"lattice_angstrom": [[4.247, 8.496, 0.0], [-8.495, 8.496, 0.0], [2.603, 0.428, 43.633]], "species": ["Re", "Re", "Re", "Re", "Re", "Re", "Re", "Re", "Re", "Re", "Re", "Re", "Re", "Re", "Re", "Re", "Re", "Re", "Re", "Re", "Re", "Re", "Re", "Re", "Re", "Re", "Re", "Re", "Re", "Re", "Re", "Re", "Re", "Re", "P", "P", "P", "P", "P", "P", "P", "As", "In", "In", "In", "In", "In", "In", "As", "As", "As", "As", "As", "As", "In", "In", "In", "In", "In", "In", "P", "P", "P", "P", "P", "P", "In", "In", "In", "In", "In", "In", "As", "As", "As", "As", "As", "As", "In", "In", "In", "In", "In", "In", "P", "P", "P", "P", "P", "P", "In", "In", "In", "In", "In", "In", "As", "As", "As", "As", "As", "As", "In", "In", "In", "In", "In", "In", "P", "P", "P", "P", "P", "P", "In", "In", "In", "In", "In", "In", "As", "As", "As", "As", "As", "As", "In", "In", "In", "In", "In", "In", "P", "P", "P", "P", "P", "P", "In", "In", "In", "In", "In", "In", "As", "As", "As", "As", "Re", "Re", "Re", "As", "Re", "Re", "As", "Re", "Re", "Re", "Re", "Re", "Re", "Re", "Re", "Re", "Re", "Re", "Re", "Re", "Re", "Re", "Re", "Re", "Re", "Re", "Re", "Re", "Re", "Re", "Re", "Re", "Re", "Re", "Re", "Re", "Re", "Re", "Re", "Re", "Re", "Re", "Re", "Re", "Re", "Re", "Re", "Re", "Re", "Re", "Re", "Re", "Re", "Re", "Re", "Re", "Re", "Re", "Re", "Re", "Re", "Re", "Re", "Re", "Re", "Re", "Re", "Re", "Re", "Re", "Re", "Re", "Re", "Re", "Re", "Re", "Re", "Re", "Re", "Re", "Re", "Re", "Re", "Re", "Re"], "cartesian_positions_angstrom": [[1.576, 4.765, -17.702], [2.33, 9.275, -17.701], [-4.913, 8.29, -17.703], [-4.155, 12.759, -17.676], [-7.674, 8.751, -17.65], [-1.168, 5.266, -17.619], [0.603, 7.261, -17.577], [-1.388, 12.262, -17.615], [-0.431, 9.767, -17.544], [-2.144, 7.732, -17.555], [-2.92, 3.253, -17.58], [-0.156, 2.77, -17.536], [-5.147, 15.257, -17.495], [-2.419, 14.764, -17.467], [-3.148, 10.262, -17.476], [-5.891, 10.763, -17.461], [-3.903, 5.785, -17.52], [0.373, 5.708, -15.47], [-6.173, 9.178, -15.455], [-5.437, 13.664, -15.477], [-0.434, 1.192, -15.458], [-3.411, 8.693, -15.445], [-2.655, 13.169, -15.438], [1.146, 10.219, -15.412], [-0.65, 8.22, -15.446], [-1.472, 3.761, -15.44], [2.04, 7.773, -15.424], [-4.14, 4.235, -15.434], [-5.143, 6.769, -15.342], [1.295, 3.272, -15.347], [-1.593, 10.727, -15.263], [-3.692, 15.764, -15.211], [-4.399, 11.261, -15.232], [-2.311, 6.211, -15.148], [-2.385, 14.623, -13.573], [-0.361, 2.758, -13.6], [2.971, 6.599, -13.586], [-3.097, 10.15, -13.534], [-0.618, 6.558, -13.488], [-0.011, 10.766, -13.46], [-3.871, 6.208, -13.406], [-6.081, 10.589, -13.415], [-4.262, 12.748, -12.578], [0.159, 0.173, -12.556], [0.08, 8.613, -11.994], [-4.088, 8.336, -11.896], [-0.024, 4.597, -11.807], [-0.082, 12.736, -11.813], [-6.402, 8.474, -10.622], [2.336, 8.526, -10.652], [-6.228, 12.789, -10.596], [-2.349, 12.704, -10.551], [-2.166, 4.241, -10.358], [-1.991, 8.48, -10.357], [-2.137, 10.657, -8.921], [-2.15, 14.859, -8.996], [-6.372, 10.627, -9.016], [2.151, 6.416, -9.007], [2.134, 10.526, -8.943], [-2.123, 6.364, -8.861], [0.0, 10.62, -7.501], [-4.247, 6.372, -7.501], [-4.247, 10.62, -7.501], [-4.247, 14.868, -7.501], [0.0, 2.124, -7.501], [0.0, 6.372, -7.501], [0.0, 12.744, -6.048], [-4.247, 8.496, -6.048], [-4.247, 12.744, -6.048], [0.0, 0.0, -6.048], [0.0, 4.248, -6.048], [0.0, 8.496, -6.048], [-2.124, 12.744, -4.501], [-6.371, 8.496, -4.501], [-6.371, 12.744, -4.501], [2.124, 8.496, -4.501], [-2.124, 4.248, -4.501], [-2.124, 8.496, -4.501], [-2.124, 10.62, -2.952], [-2.124, 14.868, -2.952], [-6.371, 10.62, -2.952], [2.124, 6.372, -2.952], [2.124, 10.62, -2.952], [-2.124, 6.372, -2.952], [0.0, 10.62, -1.5], [-4.247, 6.372, -1.5], [-4.247, 10.62, -1.5], [-4.247, 14.868, -1.5], [0.0, 2.124, -1.5], [0.0, 6.372, -1.5], [0.0, 12.744, -0.047], [-4.247, 8.496, -0.047], [-4.247, 12.744, -0.047], [0.0, 0.0, -0.047], [0.0, 4.248, -0.047], [0.0, 8.496, -0.047], [-2.124, 12.744, 1.5], [-6.371, 8.496, 1.5], [-6.371, 12.744, 1.5], [2.124, 8.496, 1.5], [-2.124, 4.248, 1.5], [-2.124, 8.496, 1.5], [-2.124, 10.62, 3.048], [-2.124, 14.868, 3.048], [-6.371, 10.62, 3.048], [2.124, 6.372, 3.048], [2.124, 10.62, 3.048], [-2.124, 6.372, 3.048], [0.0, 10.62, 4.501], [-4.247, 6.372, 4.501], [-4.247, 10.62, 4.501], [-4.247, 14.868, 4.501], [0.0, 2.124, 4.501], [0.0, 6.372, 4.501], [0.0, 12.744, 5.954], [-4.247, 8.496, 5.954], [-4.247, 12.744, 5.954], [0.0, 0.0, 5.954], [0.0, 4.248, 5.954], [0.0, 8.496, 5.954], [-2.124, 12.744, 7.501], [-6.371, 8.496, 7.501], [-6.371, 12.744, 7.501], [2.124, 8.496, 7.501], [-2.124, 4.248, 7.501], [-2.124, 8.496, 7.501], [-2.08, 10.584, 9.036], [-2.257, 14.887, 9.01], [-6.338, 10.644, 9.04], [2.134, 6.362, 9.087], [2.178, 10.626, 9.061], [-2.218, 6.38, 9.094], [-4.212, 10.542, 10.458], [0.044, 10.564, 10.491], [-4.439, 6.37, 10.482], [0.066, 2.177, 10.525], [-4.256, 14.886, 10.619], [-0.011, 6.367, 10.558], [-3.74, 12.688, 11.957], [-0.521, 12.635, 11.982], [-0.086, 4.306, 12.155], [-8.239, 8.593, 12.124], [-4.554, 8.466, 12.127], [0.221, 8.39, 12.141], [-2.608, 5.697, 12.802], [-2.093, 9.874, 12.811], [-6.092, 11.659, 12.91], [2.156, 10.379, 12.886], [-1.786, 11.69, 14.565], [-4.233, 5.098, 14.764], [1.908, 8.623, 14.755], [-2.584, 14.166, 14.884], [-4.453, 12.42, 14.791], [1.142, 4.232, 14.841], [2.781, 6.227, 14.784], [-6.291, 10.133, 14.828], [-2.562, 7.162, 14.824], [-1.518, 4.645, 14.821], [-5.319, 7.722, 14.806], [-3.601, 9.691, 14.827], [-0.808, 9.173, 14.826], [-8.043, 8.117, 14.845], [-0.469, 2.136, 14.799], [0.952, 11.16, 14.877], [0.155, 6.684, 14.888], [-3.284, 11.241, 16.903], [-6.042, 11.707, 16.926], [-4.043, 6.693, 16.937], [2.222, 10.154, 16.909], [-1.318, 6.203, 16.96], [-0.581, 10.717, 16.948], [-7.796, 9.661, 16.956], [-3.018, 4.197, 17.01], [-2.328, 8.727, 16.957], [3.175, 7.672, 17.024], [-6.782, 7.19, 17.063], [-0.31, 3.679, 17.014], [0.417, 8.245, 17.028], [-5.04, 9.194, 17.01], [1.408, 5.704, 17.082], [-1.501, 13.17, 17.15], [-4.304, 13.719, 17.141], [-2.562, 7.172, 19.284], [-3.554, 9.667, 19.258], [-4.552, 12.15, 19.231], [-6.31, 10.167, 19.288], [1.195, 4.152, 19.247], [0.175, 6.655, 19.268], [-0.808, 9.149, 19.29], [-1.794, 11.634, 19.314], [-2.784, 14.125, 19.297], [2.941, 6.143, 19.342], [1.962, 8.64, 19.265], [0.95, 11.138, 19.243], [-4.288, 5.16, 19.262], [-5.303, 7.658, 19.302], [-8.041, 8.156, 19.245], [-0.553, 2.148, 19.284], [-1.556, 4.646, 19.296], [-2.31, 8.698, 21.56], [-3.308, 11.191, 21.506], [-4.298, 13.681, 21.545], [-6.06, 11.696, 21.508], [1.433, 5.7, 21.521], [0.451, 8.2, 21.508], [-0.55, 10.693, 21.517], [-1.539, 13.19, 21.543], [-6.806, 7.199, 21.516], [3.196, 7.707, 21.535], [2.188, 10.198, 21.488], [-3.035, 4.19, 21.535], [-4.051, 6.688, 21.52], [-5.05, 9.2, 21.509], [-7.802, 9.696, 21.534], [-0.305, 3.704, 21.484], [-1.311, 6.207, 21.524], [-2.558, 7.136, 23.788], [-3.551, 9.655, 23.81], [-4.542, 12.129, 23.757], [-6.299, 10.156, 23.76], [1.203, 4.152, 23.775], [0.182, 6.667, 23.727], [-0.784, 9.152, 23.808], [-1.794, 11.644, 23.739], [-2.793, 14.152, 23.789], [2.93, 6.153, 23.735], [1.954, 8.662, 23.782], [0.934, 11.149, 23.746], [-4.277, 5.157, 23.814], [-5.296, 7.648, 23.737], [-8.04, 8.134, 23.776], [-0.574, 2.16, 23.72], [-1.53, 4.659, 23.791]]}}, {"contact_face": "(0001)", "contact_strains_percent": [6.2, -3.3], "area_angstrom2": 108.3, "formula": "As25In51P31Re96", "electron_barrier_eV": 0.08, "hole_barrier_eV": 0.67, "interface_energy_J_per_m2": 1.16, "rough_electron_barriers_at_the_semiconductors_upper_and_lower_faces_from_the_field_in_its_middle_eV": [0.19, -0.03], "k_mesh": [4, 2, 1], "largest_force_eV_per_angstrom": 0.242, "relaxation_settled": true, "thickest_mixed_layer_angstrom": 0.0, "contact_atoms": 96, "contact_atoms_over_3.6_angstrom_from_the_semiconductors": 64, "structure_from_the_learned_potential": {"lattice_angstrom": [[4.247, 8.496, 0.0], [-8.495, 8.496, 0.0], [-4.05, 4.192, 39.427]], "species": ["Re", "Re", "Re", "Re", "Re", "Re", "Re", "Re", "Re", "Re", "Re", "Re", "Re", "Re", "Re", "Re", "Re", "Re", "Re", "Re", "Re", "Re", "Re", "Re", "Re", "Re", "Re", "Re", "Re", "Re", "Re", "Re", "P", "P", "P", "P", "P", "P", "P", "In", "In", "In", "In", "In", "In", "As", "As", "As", "As", "As", "As", "In", "In", "In", "In", "In", "In", "P", "P", "P", "P", "P", "P", "In", "In", "In", "In", "In", "In", "As", "As", "As", "As", "As", "As", "In", "In", "In", "In", "In", "In", "P", "P", "P", "P", "P", "P", "In", "In", "In", "In", "In", "In", "As", "As", "As", "As", "As", "As", "In", "In", "In", "In", "In", "In", "P", "P", "P", "P", "P", "P", "In", "In", "In", "In", "In", "In", "As", "As", "As", "As", "As", "As", "In", "In", "In", "In", "In", "In", "In", "In", "In", "As", "P", "P", "P", "P", "P", "P", "Re", "Re", "Re", "Re", "Re", "Re", "Re", "Re", "Re", "Re", "Re", "Re", "Re", "Re", "Re", "Re", "Re", "Re", "Re", "Re", "Re", "Re", "Re", "Re", "Re", "Re", "Re", "Re", "Re", "Re", "Re", "Re", "Re", "Re", "Re", "Re", "Re", "Re", "Re", "Re", "Re", "Re", "Re", "Re", "Re", "Re", "Re", "Re", "Re", "Re", "Re", "Re", "Re", "Re", "Re", "Re", "Re", "Re", "Re", "Re", "Re", "Re", "Re", "Re"], "cartesian_positions_angstrom": [[3.381, 7.984, -17.525], [-1.371, 4.806, -17.457], [-4.265, 8.487, -17.389], [-2.203, 12.772, -17.391], [-4.572, 11.169, -17.378], [-6.691, 6.907, -17.396], [-1.894, 10.087, -17.363], [1.017, 6.388, -17.371], [0.705, 9.032, -17.39], [0.46, 11.684, -17.38], [-6.967, 9.595, -17.382], [1.232, 3.719, -17.376], [-4.792, 13.829, -17.376], [-1.112, 2.141, -17.366], [-4.037, 5.872, -17.326], [-1.644, 7.432, -17.27], [-5.902, 8.328, -15.406], [-2.965, 4.562, -15.308], [2.138, 5.047, -15.323], [-3.501, 9.896, -15.279], [1.826, 7.86, -15.298], [-1.185, 11.517, -15.293], [-4.077, 15.323, -15.288], [1.491, 10.426, -15.219], [-0.412, 3.514, -15.204], [-0.13, 0.875, -15.209], [-0.534, 6.09, -15.146], [-0.849, 8.919, -15.144], [-1.536, 14.154, -15.098], [-3.808, 12.605, -15.121], [-6.267, 10.951, -15.047], [-3.305, 7.317, -14.979], [1.374, 6.377, -13.551], [-4.091, 5.621, -13.518], [-1.477, 7.352, -13.47], [-4.518, 10.972, -13.443], [0.01, 10.618, -13.402], [-3.214, 14.26, -13.401], [0.584, 2.242, -13.368], [-4.272, 16.743, -12.516], [-4.233, 8.436, -12.45], [-0.362, 4.538, -12.48], [-4.315, 12.754, -11.634], [-0.086, 8.645, -11.708], [-0.014, 12.503, -11.602], [-6.394, 8.461, -10.785], [2.271, 8.441, -10.602], [1.838, 4.303, -10.571], [-1.99, 4.251, -10.415], [-2.355, 8.558, -10.437], [-2.156, 12.71, -10.212], [-2.142, 10.55, -8.809], [-2.112, 15.016, -8.96], [-6.391, 10.6, -9.079], [2.124, 6.348, -8.957], [2.178, 10.537, -8.959], [-2.131, 6.421, -8.929], [0.0, 10.62, -7.501], [-4.247, 6.372, -7.501], [-4.247, 10.62, -7.501], [-4.247, 14.868, -7.501], [0.0, 2.124, -7.501], [0.0, 6.372, -7.501], [0.0, 12.744, -6.048], [-4.247, 8.496, -6.048], [-4.247, 12.744, -6.048], [0.0, 0.0, -6.048], [0.0, 4.248, -6.048], [0.0, 8.496, -6.048], [-2.124, 12.744, -4.501], [-6.371, 8.496, -4.501], [-6.371, 12.744, -4.501], [2.124, 8.496, -4.501], [-2.124, 4.248, -4.501], [-2.124, 8.496, -4.501], [-2.124, 10.62, -2.952], [-2.124, 14.868, -2.952], [-6.371, 10.62, -2.952], [2.124, 6.372, -2.952], [2.124, 10.62, -2.952], [-2.124, 6.372, -2.952], [0.0, 10.62, -1.5], [-4.247, 6.372, -1.5], [-4.247, 10.62, -1.5], [-4.247, 14.868, -1.5], [0.0, 2.124, -1.5], [0.0, 6.372, -1.5], [0.0, 12.744, -0.047], [-4.247, 8.496, -0.047], [-4.247, 12.744, -0.047], [0.0, 0.0, -0.047], [0.0, 4.248, -0.047], [0.0, 8.496, -0.047], [-2.124, 12.744, 1.5], [-6.371, 8.496, 1.5], [-6.371, 12.744, 1.5], [2.124, 8.496, 1.5], [-2.124, 4.248, 1.5], [-2.124, 8.496, 1.5], [-2.124, 10.62, 3.048], [-2.124, 14.868, 3.048], [-6.371, 10.62, 3.048], [2.124, 6.372, 3.048], [2.124, 10.62, 3.048], [-2.124, 6.372, 3.048], [0.0, 10.62, 4.501], [-4.247, 6.372, 4.501], [-4.247, 10.62, 4.501], [-4.247, 14.868, 4.501], [0.0, 2.124, 4.501], [0.0, 6.372, 4.501], [0.0, 12.744, 5.954], [-4.247, 8.496, 5.954], [-4.247, 12.744, 5.954], [0.0, 0.0, 5.954], [0.0, 4.248, 5.954], [0.0, 8.496, 5.954], [-2.124, 12.744, 7.501], [-6.371, 8.496, 7.501], [-6.371, 12.744, 7.501], [2.124, 8.496, 7.501], [-2.124, 4.248, 7.501], [-2.124, 8.496, 7.501], [-2.266, 10.606, 9.246], [-2.063, 14.867, 9.077], [-6.529, 10.614, 9.102], [2.11, 6.374, 8.99], [2.021, 10.676, 9.164], [-1.972, 6.38, 9.001], [0.1, 5.773, 10.878], [-4.331, 14.469, 10.892], [-4.056, 6.696, 10.924], [-4.684, 10.352, 11.129], [-3.206, 3.804, 11.319], [1.071, 3.196, 11.385], [-2.287, 12.245, 11.417], [-7.157, 8.49, 11.407], [2.747, 9.765, 11.466], [-1.753, 9.023, 11.518], [0.34, 1.553, 12.951], [-0.594, 12.232, 13.048], [-3.009, 10.563, 13.01], [-5.412, 8.874, 13.016], [-5.674, 11.71, 13.026], [-2.496, 5.293, 13.135], [-2.307, 2.648, 13.216], [2.163, 8.38, 13.24], [-3.364, 13.258, 13.277], [0.088, 4.278, 13.276], [-2.826, 7.842, 13.283], [2.478, 5.812, 13.331], [-0.342, 9.54, 13.321], [-3.648, 15.829, 13.321], [-0.177, 6.919, 13.374], [-5.282, 6.307, 13.46], [-4.721, 10.393, 15.218], [1.155, 2.945, 15.29], [-7.075, 8.84, 15.304], [-2.314, 11.972, 15.338], [-2.057, 9.359, 15.346], [-1.526, 4.036, 15.356], [-1.228, 1.375, 15.366], [-4.123, 5.089, 15.377], [0.85, 5.62, 15.415], [-4.993, 13.026, 15.396], [0.333, 10.976, 15.408], [3.224, 7.214, 15.438], [-1.806, 6.679, 15.46], [0.635, 8.298, 15.469], [-4.458, 7.794, 15.445], [-2.632, 14.645, 15.477], [-3.341, 13.22, 17.626], [-5.455, 9.012, 17.622], [-3.578, 15.92, 17.638], [-5.712, 11.62, 17.556], [0.414, 1.556, 17.567], [2.27, 8.47, 17.649], [2.523, 5.792, 17.652], [0.144, 4.186, 17.614], [-2.231, 2.618, 17.578], [-0.132, 6.86, 17.649], [-2.516, 5.259, 17.657], [-0.685, 12.188, 17.62], [-0.42, 9.529, 17.603], [-2.774, 7.94, 17.627], [-5.166, 6.34, 17.598], [-3.078, 10.579, 17.553], [-4.996, 13.029, 19.816], [-7.107, 8.819, 19.857], [3.247, 7.208, 19.825], [1.163, 2.958, 19.804], [-1.22, 1.379, 19.813], [0.607, 8.28, 19.812], [0.856, 5.619, 19.839], [-1.508, 4.031, 19.836], [0.361, 10.93, 19.767], [-1.789, 6.697, 19.819], [-4.166, 5.114, 19.8], [-2.337, 11.986, 19.798], [-2.056, 9.349, 19.835], [-4.443, 7.753, 19.796], [-2.586, 14.646, 19.796], [-4.699, 10.422, 19.825]]}, "structure_relaxed_in_r2scan": {"lattice_angstrom": [[4.247, 8.496, 0.0], [-8.495, 8.496, 0.0], [-4.173, 4.235, 39.575]], "species": ["Re", "Re", "Re", "Re", "Re", "Re", "Re", "Re", "Re", "Re", "Re", "Re", "Re", "Re", "Re", "Re", "Re", "Re", "Re", "Re", "Re", "Re", "Re", "Re", "Re", "Re", "Re", "Re", "Re", "Re", "Re", "Re", "P", "P", "P", "P", "P", "P", "P", "In", "In", "In", "In", "In", "In", "As", "As", "As", "As", "As", "As", "In", "In", "In", "In", "In", "In", "P", "P", "P", "P", "P", "P", "In", "In", "In", "In", "In", "In", "As", "As", "As", "As", "As", "As", "In", "In", "In", "In", "In", "In", "P", "P", "P", "P", "P", "P", "In", "In", "In", "In", "In", "In", "As", "As", "As", "As", "As", "As", "In", "In", "In", "In", "In", "In", "P", "P", "P", "P", "P", "P", "In", "In", "In", "In", "In", "In", "As", "As", "As", "As", "As", "As", "In", "In", "In", "In", "In", "In", "In", "In", "In", "As", "P", "P", "P", "P", "P", "P", "Re", "Re", "Re", "Re", "Re", "Re", "Re", "Re", "Re", "Re", "Re", "Re", "Re", "Re", "Re", "Re", "Re", "Re", "Re", "Re", "Re", "Re", "Re", "Re", "Re", "Re", "Re", "Re", "Re", "Re", "Re", "Re", "Re", "Re", "Re", "Re", "Re", "Re", "Re", "Re", "Re", "Re", "Re", "Re", "Re", "Re", "Re", "Re", "Re", "Re", "Re", "Re", "Re", "Re", "Re", "Re", "Re", "Re", "Re", "Re", "Re", "Re", "Re", "Re"], "cartesian_positions_angstrom": [[3.381, 7.987, -17.555], [-1.383, 4.802, -17.582], [-4.27, 8.477, -17.444], [-2.152, 12.786, -17.43], [-4.55, 11.184, -17.358], [-6.719, 6.93, -17.407], [-1.926, 10.108, -17.401], [1.041, 6.394, -17.424], [0.689, 9.058, -17.454], [0.437, 11.68, -17.41], [-6.916, 9.624, -17.446], [1.238, 3.704, -17.462], [-4.792, 13.845, -17.447], [-1.127, 2.127, -17.419], [-4.049, 5.892, -17.369], [-1.615, 7.421, -17.278], [-5.893, 8.339, -15.454], [-2.947, 4.608, -15.412], [2.141, 5.005, -15.424], [-3.524, 9.912, -15.329], [1.821, 7.891, -15.378], [-1.123, 11.518, -15.32], [-4.096, 15.311, -15.298], [1.498, 10.458, -15.251], [-0.4, 3.52, -15.325], [-0.074, 0.874, -15.295], [-0.513, 6.116, -15.216], [-0.848, 8.927, -15.212], [-1.534, 14.179, -15.172], [-3.725, 12.622, -15.21], [-6.236, 10.959, -15.084], [-3.273, 7.342, -14.971], [1.436, 6.365, -13.658], [-4.077, 5.562, -13.577], [-1.435, 7.347, -13.479], [-4.507, 11.026, -13.462], [0.045, 10.524, -13.401], [-3.19, 14.218, -13.424], [0.592, 2.298, -13.427], [-4.274, 16.783, -12.582], [-4.164, 8.505, -12.465], [-0.588, 4.55, -12.641], [-4.388, 12.772, -11.604], [-0.06, 8.614, -11.639], [-0.121, 12.458, -11.644], [-6.372, 8.484, -10.828], [2.309, 8.425, -10.597], [1.73, 4.309, -10.612], [-2.064, 4.22, -10.466], [-2.345, 8.554, -10.414], [-2.215, 12.72, -10.203], [-2.14, 10.56, -8.806], [-2.108, 15.04, -8.98], [-6.392, 10.624, -9.099], [2.124, 6.32, -8.968], [2.177, 10.524, -8.967], [-2.133, 6.387, -8.94], [0.0, 10.62, -7.501], [-4.247, 6.372, -7.501], [-4.247, 10.62, -7.501], [-4.247, 14.868, -7.501], [0.0, 2.124, -7.501], [0.0, 6.372, -7.501], [0.0, 12.744, -6.048], [-4.247, 8.496, -6.048], [-4.247, 12.744, -6.048], [0.0, 0.0, -6.048], [0.0, 4.248, -6.048], [0.0, 8.496, -6.048], [-2.124, 12.744, -4.501], [-6.371, 8.496, -4.501], [-6.371, 12.744, -4.501], [2.124, 8.496, -4.501], [-2.124, 4.248, -4.501], [-2.124, 8.496, -4.501], [-2.124, 10.62, -2.952], [-2.124, 14.868, -2.952], [-6.371, 10.62, -2.952], [2.124, 6.372, -2.952], [2.124, 10.62, -2.952], [-2.124, 6.372, -2.952], [0.0, 10.62, -1.5], [-4.247, 6.372, -1.5], [-4.247, 10.62, -1.5], [-4.247, 14.868, -1.5], [0.0, 2.124, -1.5], [0.0, 6.372, -1.5], [0.0, 12.744, -0.047], [-4.247, 8.496, -0.047], [-4.247, 12.744, -0.047], [0.0, 0.0, -0.047], [0.0, 4.248, -0.047], [0.0, 8.496, -0.047], [-2.124, 12.744, 1.5], [-6.371, 8.496, 1.5], [-6.371, 12.744, 1.5], [2.124, 8.496, 1.5], [-2.124, 4.248, 1.5], [-2.124, 8.496, 1.5], [-2.124, 10.62, 3.048], [-2.124, 14.868, 3.048], [-6.371, 10.62, 3.048], [2.124, 6.372, 3.048], [2.124, 10.62, 3.048], [-2.124, 6.372, 3.048], [0.0, 10.62, 4.501], [-4.247, 6.372, 4.501], [-4.247, 10.62, 4.501], [-4.247, 14.868, 4.501], [0.0, 2.124, 4.501], [0.0, 6.372, 4.501], [0.0, 12.744, 5.954], [-4.247, 8.496, 5.954], [-4.247, 12.744, 5.954], [0.0, 0.0, 5.954], [0.0, 4.248, 5.954], [0.0, 8.496, 5.954], [-2.124, 12.744, 7.501], [-6.371, 8.496, 7.501], [-6.371, 12.744, 7.501], [2.124, 8.496, 7.501], [-2.124, 4.248, 7.501], [-2.124, 8.496, 7.501], [-2.26, 10.64, 9.195], [-2.022, 14.88, 9.077], [-7.028, 10.603, 9.024], [2.236, 6.366, 8.989], [2.807, 10.601, 8.976], [-1.971, 6.363, 9.026], [0.18, 5.889, 10.921], [-4.236, 14.573, 10.953], [-4.014, 6.88, 10.961], [-4.806, 10.436, 11.229], [-3.34, 3.921, 11.436], [1.027, 3.341, 11.509], [-2.37, 12.238, 11.484], [-7.275, 8.636, 11.475], [2.631, 9.906, 11.552], [-1.953, 9.189, 11.571], [0.249, 1.67, 13.047], [-0.746, 12.2, 13.2], [-3.164, 10.642, 13.142], [-5.547, 8.96, 13.118], [-5.788, 11.724, 13.228], [-2.698, 5.354, 13.24], [-2.403, 2.749, 13.362], [2.061, 8.479, 13.338], [-3.402, 13.337, 13.354], [-0.005, 4.38, 13.415], [-2.865, 7.901, 13.378], [2.449, 5.891, 13.379], [-0.464, 9.579, 13.353], [-3.751, 15.929, 13.412], [-0.235, 6.967, 13.424], [-5.313, 6.395, 13.498], [-4.799, 10.456, 15.39], [1.063, 3.015, 15.43], [-7.173, 8.893, 15.361], [-2.418, 12.047, 15.397], [-2.109, 9.426, 15.416], [-1.591, 4.098, 15.464], [-1.31, 1.418, 15.382], [-4.226, 5.137, 15.423], [0.844, 5.694, 15.486], [-5.03, 13.119, 15.428], [0.271, 11.015, 15.539], [3.167, 7.287, 15.534], [-1.845, 6.736, 15.511], [0.514, 8.358, 15.51], [-4.509, 7.85, 15.484], [-2.657, 14.71, 15.565], [-3.446, 13.264, 17.74], [-5.576, 9.046, 17.731], [-3.699, 15.962, 17.707], [-5.843, 11.671, 17.622], [0.283, 1.586, 17.698], [2.119, 8.515, 17.751], [2.446, 5.828, 17.772], [0.01, 4.24, 17.725], [-2.354, 2.66, 17.669], [-0.209, 6.883, 17.734], [-2.637, 5.312, 17.767], [-0.812, 12.23, 17.746], [-0.535, 9.562, 17.716], [-2.888, 7.983, 17.685], [-5.265, 6.386, 17.658], [-3.167, 10.615, 17.69], [-5.066, 13.056, 19.956], [-7.172, 8.862, 19.962], [3.181, 7.255, 19.882], [1.058, 3.008, 19.84], [-1.3, 1.427, 19.88], [0.532, 8.326, 19.892], [0.796, 5.669, 19.94], [-1.614, 4.069, 19.948], [0.297, 10.983, 19.832], [-1.83, 6.757, 19.824], [-4.247, 5.162, 19.874], [-2.371, 12.046, 19.916], [-2.136, 9.383, 19.943], [-4.529, 7.796, 19.86], [-2.667, 14.695, 19.837], [-4.766, 10.484, 19.865]]}}], "notes_on_the_results": {"notes": ["in cells 1, 2, 3 and 4 the two interfaces together are rich in the semiconductor's anions, as the search could choose among a face's endings and add atoms; a real contact with fewer to draw on could have another barrier", "at electron barriers under 0.10 eV the Fermi level is inside r²SCAN's own conduction band, whose electrons may hold the barrier up", "the search could add or remove atoms at the chemical potentials given, as if from a reservoir, and the interface energy includes what that gained; had the two crystals been their only source, with pure elements left over or the alloy's proportions shifted, the same cells would give 1.50 J/m², or less if those elements reacted in turn", "along (001) this ordered alloy is a stack of pure planes, and the search tried only three of each face's four endings, so which parent compound's layer meets the contact, and a surplus of up to a plane, may come from that limit or from only a slight preference"]}, "run_times": ["structure search with the learned potential PET-MAD, 5 runs (145 to 233 atoms): 899 to 1,645 s each on 16 vCPUs (AMD EPYC).", "r²SCAN relaxation in our DFT code (145 atoms): 234 s on 16 vCPUs (AMD EPYC).", "r²SCAN single point in our DFT code (145 atoms): 290 s on 60 vCPUs (AMD EPYC).", "r²SCAN relaxation in our DFT code, 3 runs (203 to 233 atoms): 603 to 1,239 s each on 60 vCPUs (AMD EPYC).", "r²SCAN single point in our DFT code, 3 runs (203 to 233 atoms): 225 to 352 s each on 60 vCPUs (AMD EPYC, Intel Xeon)."]}